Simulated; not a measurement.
{"formula": "Pb2ZrTiO6", "space_group": "I4mm", "property": "vacancy", "of": {"defect": "Zr vacancy", "charge": 0}, "method": {"name": "r²SCAN supercell, relaxed in a fixed cell", "program": "dft", "known_error": "In 25 pure metals the vacancy's energy was 0.3 eV from the measured one on average and up to 1.1 eV off, and five vacancies other than O's in compounds with a gap were 0.2 to 1.1 eV too low; no alloy or metallic compound was checked, and of magnetic compounds only two oxides, whose O vacancies were 0.3 and 0.9 eV too high."}, "notes": ["Those differ slightly, which adds to the error of any difference between the runs, and can by itself fail a check.", "It is in a supercell of 80 atoms that repeats every 11.4 Å.", "In the compound the chemical potential of Zr is at most its element's, and wherever it is lower, the vacancy costs less by as much.", "Only the neutral defect was calculated, though in a crystal with a gap a charged one may cost less.", "The values leave out spin–orbit coupling.", "The remaining notes are on the crystal's structure and ground state.", "The gap in r²SCAN is typically 20 to 30% too narrow, by our tests."], "caution": "Some of these results are doubtful; see the notes after them.", "values": {"formation_energy_with_its_atom_put_in_its_element_eV": 12.54, "the_same_with_no_atom_moved_eV": 17.6, "element_as": "ω-Zr (space group P6/mmm, lower in r²SCAN than its usual form)", "change_of_net_moment_muB": 2.0}, "structure": {"cell": {"a": 5.679, "c": 8.428}, "sites": [["Pb", "4b", 0, 0.5, 0], ["Zr", "2a", 0, 0, 0.2235], ["Ti", "2a", 0, 0, 0.7208], ["O", "2a", 0, 0, 0.4527], ["O", "2a", 0, 0, 0.9351], ["O", "8c", 0.2427, 0.2427, 0.6829]], "relaxed_in": "r²SCAN", "starting_structure": "an ordered model of a disordered alloy, made by putting other elements into a structure from the Materials Project or the Crystallography Open Database and relaxing it with the learned potential PET-OMat"}, "ground_state": {"method": "r²SCAN", "program": "dft", "energy_above_hull_meV_per_atom": 31, "magnetic_order": "none"}, "notes_on_the_results": {"notes": ["Relaxing moves the nearest atoms: 5 O by between 1.03 Å inwards and 0.19 Å outwards. That counts only the distance from the site, and the whole move is up to 1.56 Å. The distances that shorten by 0.4 Å or more, to under 3.6 Å, are 1 O–O from 3.07 to 1.21 Å, 2 O–Pb from 2.87 to 2.34 Å, 2 O–Pb from 2.89 to 2.48 Å, 1 Pb–Pb from 4.02 to 3.48 Å, 2 O–Pb from 3.34 to 2.68 Å, 1 O–O from 4.13 to 3.15 Å and 3 more, which may include new bonds.", "The crystal's gap in r²SCAN is 2.61 eV, and the vacancy leaves 2.0 empty states in it, about 0.9 eV above the valence band.", "Many real oxides, nitrides and halides trap a hole on one or two anions beside a cation's vacancy, and a functional without exact exchange tends to spread it. So such a vacancy's empty levels may lie much deeper in the gap, and nothing here shows that it is a shallow acceptor.", "A learned potential (PET-OMat) gave DFT its first guess. It also pushed the atoms around this vacancy to look for other minima, and found six low ones, of which DFT took the two lowest. One of those led DFT to the form that counts. Such a search can miss a still lower one. Five further starting structures for DFT had a new bond or two between the vacancy's anions. Those gave no clearly lower form. Also relaxed: the same site from a starting structure with bonded anions, 0.86 eV higher (its largest move is O's 0.95 Å and its shortest new contact is O–O at 1.21 Å); the same site from another pushed guess, 1.08 eV higher (its largest move is O's 1.03 Å and its shortest new contact is O–Pb at 2.14 Å); the same site from a starting structure with bonded anions, 1.79 eV higher (its largest move is O's 1.99 Å and its shortest new contact is O–O at 1.36 Å); the same site from the undistorted crystal, 2.10 eV higher; the same site from a starting structure with bonded anions, 2.19 eV higher; the same site from a starting structure with bonded anions, 3.91 eV higher.", "The remaining notes are on the crystal's structure and ground state.", "Another structure of this formula, one from the Materials Project in space group P4mm, lies 10 meV per atom below the crystal."]}, "run_times": {"this_property": ["The learned potential PET-OMat, relaxations of a supercell with a vacancy (79 atoms, 1 defect position): 79 s on 16 vCPUs (Intel Xeon).", "r²SCAN relaxation in a fixed cell, 12 runs (2×2×2 k-mesh): from 43 s (79 atoms, 9 steps) to 3.0 min (79 atoms, spin-polarised, 14 steps) on 16 vCPUs (AMD EPYC), summing to 20 min.", "r²SCAN single point, 21 runs: from 32 s to 2.1 min (both of those: 79 atoms, 2×2×2 k-mesh, spin-polarised) on 16 vCPUs (AMD EPYC), summing to 21 min.", "r²SCAN single point, 2 runs (10 atoms): 6 s (4×4×4 k-mesh) and 6 s (128 k-points) on 4 vCPUs (AMD EPYC).", "r²SCAN single point, 2 runs (79 atoms, 2×2×2 k-mesh, spin-polarised): 1.9 min each on 16 vCPUs (AMD EPYC).", "Together these used 12 vCPU-hours.", "Its runs, timed or not, include those on the perfect crystal, but not any shared ones behind its element's energy."]}}